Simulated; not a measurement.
{"formula": "Ba2IrH5", "space_group": "I4mm", "property": "band gap", "method": {"name": "HSE06, without phonons or spin–orbit coupling, but for the values that name the coupling", "program": "dft", "known_error": "In our tests on nine compounds of Pd, Pt or Ir without moments, none an oxide, fluoride or chloride, HSE06 missed the measured gap by 0.3 eV on average, either way."}, "notes": ["In our tests on eight semiconductors of Ru or Ir, HSE06's gaps were 0.3 eV wider than measured on average, and r²SCAN's were the nearer in six.", "The change that spin–orbit coupling makes to the gap is from HSE06 made self-consistent with it.", "Coordinates of k are in the reciprocal axes of the conventional cell."], "structure": {"cell": {"a": 5.634, "c": 8.258}, "sites": [["Ba", "4b", 0, 0.5, 0], ["Ir", "2a", 0, 0, 0.2443], ["H", "2a", 0, 0, 0.0279], ["H", "8c", 0.2113, 0.2113, 0.2527]], "relaxed_in": "r²SCAN", "starting_structure": "a calculated one, made by putting other elements into a structure from the Materials Project or the Crystallography Open Database and relaxing it with the learned potential PET-OMat"}, "values": {"band_gap_eV": 0.79, "gap_type": "direct", "valence_top_at": "zone-boundary point k = (0.5, 0.5, 0.5)", "conduction_bottom_at": "zone-boundary point k = (0.5, 0.5, 0.5)", "least_direct_gap_eV": 0.79, "band_gap_with_spin_orbit_eV": 0.79, "gap_type_with_spin_orbit": "indirect, but nearly direct", "least_direct_gap_with_spin_orbit_eV": 0.81}, "ground_state": {"method": "r²SCAN", "program": "dft", "energy_above_hull_meV_per_atom": 1, "band_gap_eV": 0.46, "band_gap_with_spin_orbit_eV": 0.45, "magnetic_order": "none"}, "notes_on_the_results": {"notes": ["The valence bands are as high at the zone-boundary point k = (0.5, 0.5, 0), to within 0.01 eV."]}, "run_times": {"this_property": ["HSE06 single point with band energies, 3 runs (8 atoms): from 10 s (5×5×5 k-mesh, bands at 3 k-points) to 14 s (3×3×3 k-mesh, bands at 2 k-points) on 16 vCPUs, summing to 34 s.", "HSE06 single point (8 atoms, 5×5×5 k-mesh): 22 s on 16 vCPUs (AMD EPYC).", "HSE06+SOC single point with band energies (8 atoms, 3×3×3 k-mesh, bands at 2 k-points): 38 s on 16 vCPUs (AMD EPYC).", "Together these used 25 vCPU-minutes."]}}